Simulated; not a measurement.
{"formula": "Sr2AgPuO6", "space_group": "C2/m", "property": "Bader charges", "method": {"name": "r²SCAN+U (U = 1 eV on Pu), with Bader's analysis of the density", "program": "our DFT code", "known_error": "In our tests on over 100 crystals, our DFT code's and VASP's mean charges of an element differed by 0.01 e in the median, and by about 0.3 e at most, in perchlorates, where our DFT code's match a calculation with all the electrons."}, "notes": ["A Bader charge is not an oxidation state: in a salt it's usually smaller, and in an alloy it also counts how the atoms share the space.", "Our own script averages the atoms' charges, and gives any maximum of the density on a bond between two like atoms of a non-metal or metalloid to those atoms.", "The values leave out spin–orbit coupling.", "The remaining notes are on the crystal's structure and ground state.", "With spin–orbit coupling a gap in r²SCAN+U is usually too narrow, so it needn't be nearer the real one than the gap without.", "r²SCAN+U can choose the wrong magnetic order, or give one to a crystal that really has none."], "caution": "The crystal's structure or ground state is in some doubt; see the notes after the results.", "structure": {"cell": {"a": 10.367, "b": 5.838, "c": 6.003, "beta": 124.15}, "sites": [["Ag", "2a", 0, 0, 0], ["Sr", "4i", 0.2504, 0, 0.7312], ["Pu", "2d", 0, 0.5, 0.5], ["O", "4i", 0.2826, 0, 0.173], ["O", "8j", 0.064, 0.2607, 0.3372]], "relaxed_in": "r²SCAN+U (U = 1 eV on Pu)", "starting_structure": "a calculated one from the Alexandria database"}, "values": {"mean_charges_e": {"Ag": 0.78, "Sr": 1.65, "Pu": 2.66, "O": -1.12}, "mean_basin_volumes_Å3": {"Ag": 16.9, "Sr": 17.4, "Pu": 12.9, "O": 14.3}}, "ground_state": {"method": "r²SCAN+U", "program": "our DFT code", "energy_above_hull_meV_per_atom": 59, "magnetic_order": "antiferromagnetic"}, "notes_on_the_results": {"notes": ["The remaining notes are on the crystal's structure and ground state.", "The ground state's moments on plutonium are the spins alone, without the orbital moments that spin–orbit coupling brings. The real moments on plutonium, and their order, may be quite different, or they may vanish."]}, "run_times": {"this_property": ["Our DFT code, r²SCAN+U single point with Bader charges (20 atoms, 144 k-points, spin-polarised): 42 s on 16 vCPUs (AMD EPYC)."]}}